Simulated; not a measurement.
{"formula": "Tl2Ag2PuSe4", "space_group": "C2/m", "property": "effective masses", "method": {"name": "r²SCAN+rVV10 without spin–orbit coupling or phonons, as the bare bands' conductivity masses, averaged over each edge's carriers at 300 K", "program": "The DFT code and BoltzTraP2 26.3.1", "known_error": "We have no test on magnets or on bands as narrow as its electrons', whose masses depend strongly on the functional, and whose real carriers often hop as small polarons."}, "notes": ["A carrier's mass is the harmonic mean over directions.", "The distance to the next band is the least at one k-point, among the states within 0.1 eV of the edge.", "The masses are averaged over magnetic domains.", "The moments are held in their order, which a real crystal may have lost at 300 K. Another order, even of nearly the same energy, can halve or double a heavy mass.", "In reality an actinide's 5f bands are much changed by spin–orbit coupling and by correlation, which are left out, so the figures for any edge that is made of them are only a rough guide.", "The remaining notes are on the crystal's structure and ground state.", "A partly filled 5f shell has several states in r²SCAN, and a calculation can end in one that is up to 0.1 eV per atom above the lowest, with another gap and another ranking of the magnetic orders.", "r²SCAN puts the filled 5f levels of plutonium too high and the empty ones too low, so the real gap may be much wider than r²SCAN's.", "The ground state's band edges weren't searched for again with spin–orbit coupling, so its gap with that may be too wide. The ground state's two gaps alone don't show whether spin–orbit coupling has inverted the bands.", "With spin–orbit coupling a gap in r²SCAN+rVV10 is usually too narrow, unless the bands are inverted, so it needn't be nearer the real one than the gap without.", "r²SCAN+rVV10 can choose the wrong magnetic order, or give one to a crystal that really has none."], "caution": "Some of these results are doubtful; see the notes after them.", "values": {"electron_mass_mₑ": 5.1, "electron_masses_by_direction_mₑ": {"at 4° from the normal to the bc plane": 3.2, "along b": 5.2, "at 4° from c": 12}, "electron_density_of_states_mass_mₑ": 6.8, "effective_density_of_conduction_states_at_300_K_per_cm3": 4.4e+20, "distance_to_the_next_conduction_band_of_its_spin_eV": 0.03, "hole_mass_mₑ": 1.3, "hole_masses_by_direction_mₑ": {"along b": 0.91, "at 22° from [101]": 1.1, "at 16° from [10−1]": 5.0}, "hole_density_of_states_mass_mₑ": 1.9, "effective_density_of_valence_states_at_300_K_per_cm3": 6.6e+19, "distance_to_the_next_valence_band_of_its_spin_eV": 0.0}, "structure": {"cell": {"a": 15.292, "b": 4.209, "c": 7.825, "beta": 111.23}, "sites": [["Tl", "4i", 0.1348, 0, 0.5733], ["Ag", "4i", 0.3182, 0, 0.0184], ["Pu", "2a", 0, 0, 0], ["Se", "4i", 0.1966, 0, 0.2061], ["Se", "4i", 0.4928, 0, 0.243]], "relaxed_in": "r²SCAN+rVV10", "starting_structure": "a calculated one from the Alexandria database"}, "ground_state": {"method": "r²SCAN+rVV10", "program": "dft", "energy_above_hull_meV_per_atom": 0, "magnetic_order": "antiferromagnetic"}, "notes_on_the_results": {"notes": ["The gap of these bands, 0.43 eV, is well under HSE06's, 0.88, so their edges may be other states than the real ones, or have other shapes.", "The magnetic cell is twice as large as the crystal's primitive cell. That folds the bands, so the next band can be the same one, brought from another wavevector.", "The remaining notes are on the crystal's structure and ground state.", "The ground state's moments on plutonium are the spins alone, without the orbital moments that spin–orbit coupling brings. The real moments on plutonium, and their order, may be quite different, or they may vanish.", "Against the structure on which the magnetic orders were first compared, the lowest one's relaxation strains the crystal by up to 1.9% and shifts atoms by up to 0.05 Å."]}, "run_times": {"this_property": ["r²SCAN+rVV10 single point with band energies, 5 runs (18 atoms, 96 k-points, spin-polarised): from 2.7 min (bands at 76 k-points) to 14 min (bands at 296 k-points) on 16 vCPUs, summing to 37 min.", "BoltzTraP2, band interpolation and Boltzmann transport (18 atoms, 16 bands, 596 irreducible k-points): 19 s on 4 vCPUs (AMD EPYC).", "Together these used 9.9 vCPU-hours."]}}